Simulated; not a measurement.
{"material": "amorphous SiO₂/largely crystalline HfO₂ with an oxide layer of 75% Ga and 25% La", "family": "dipole layers between amorphous silica and largely crystalline hafnia", "design": {"dopant": "Ga", "codopant": "La", "share": 25}, "added_cations_1e14_per_cm2": {"Ga": 5.44, "La": 1.81}, "method": "Learned potentials made this structure. NEP89 quenched the two films, and PET-MAD relaxed them, and then, with every mass set to 25 u, melted the middle of the stack at 5000 K, held it at 3200 K for 4.5 ps, cooled it to 1400 K in 9 ps and then to 100 K, and relaxed it. r²SCAN at 500 eV (PAW, Γ point, dipole correction) then relaxed it for up to 12 steps, towards 0.12 eV/Å. Atoms tagged 0 stayed where the potentials put them, and those tagged 2 moved as one body. The undoped stacks' and crystalline oxides' values were calculated beforehand in the DFT code, with the same PAW files. A threshold shift is the vacuum step of a blank, which is the same stack with a layer of HfO₂, less this stack's.", "check_against_measurements": "This method missed its check: for six elements, differences between mean shifts were 0.32 V off, where 0.25 was allowed and predicting no change gives 0.44. That supports a large change's direction, and not its size. The other quantities are unchecked. No measured shift was compared for Ga.", "limits": "There is no silicon channel, gate metal or fixed charge, and the layer was put at the interface by hand. The potentials have no explicit long-range electrostatics. PET-MAD's energies favour large dipoles more than r²SCAN's do, so it probably exaggerates differences between layers. The slab's free faces can set its gap. The melt's height is fixed by an assumed volume for each oxide, which the added thickness mostly repeats.", "note": "This is one small glass. Its step scatters from glass to glass by 0.6 to 1.2 V, depending on the layer, so only the mean of many is a prediction. A state's shares are as the DFT code divides it among the atoms, and another division would give other shares.", "zero_of_the_shifts": "The blank only adds HfO₂ to HfO₂, which should shift nothing, yet its vacuum step lies 0.26 ± 0.05 V from that of the stack with no layer, for an unknown cause. So the zero of these shifts is unsure by about that much, and those from the blank were mostly more negative than the measured ones. This layer's mean shift is negative from the blank and positive from the stack with no layer, so the calculation doesn't show which way it moves a threshold.", "threshold_shift_of_all_cells_V": {"mean": -0.151, "standard_error": 0.07, "cells": 128, "mean_from_the_stack_with_no_layer": 0.114}, "r2SCAN": {"vacuum_step_hafnia_less_silica_eV": -0.66, "slab_gap_eV": 3.678, "highest_filled_state_shares": {"Si": 0.0, "O": 0.95, "Hf": 0.05, "Ga": 0.0, "La": 0.0}, "lowest_empty_state_shares": {"Si": 0.06, "O": 0.57, "Hf": 0.04, "Ga": 0.31, "La": 0.02}, "threshold_shift_V": -1.193, "largest_force_left_eV_per_angstrom": 0.743, "dopants": {"Ga": {"effective_coordination_number": 4.13, "oxygen_bond_angstrom": 1.872, "share_of_its_oxygens_on_Si": 0.59, "share_of_its_oxygens_on_Hf": 0.36}, "La": {"effective_coordination_number": 4.48, "oxygen_bond_angstrom": 2.362, "share_of_its_oxygens_on_Si": 0.45, "share_of_its_oxygens_on_Hf": 0.55}}, "Si_O_Si_bridges": 40, "oxygens_on_one_Si": 16, "O_O_bonds": 0}, "structure_from_the_learned_potentials": {"cell_angstrom": [10.5, 10.5, 29.0], "elements": "Si Si Si O O O O O Si O O O O O O O O O Si O Si O O O Si O O O O O Si O Si O O Si Si O Si Si Si O O O Si O O O Si O O Si O Si Si O O O O O O O O Si O O O Si Si O Si Si Hf O O Hf Hf O Hf O O O O O O Hf O Hf O Hf Hf O O Hf Hf O O O O Hf O O Hf O O O O Hf Hf Hf O Hf O O O O O Hf O O O O O Hf O Hf Hf O Hf O O O Hf O Hf O O O O O Hf O O O O O O O O Ga Ga O O O La O O Ga Ga O Ga O La Ga", "tags": "10100011001001011011010010101011010110001111011001101101000110010101100012212221222112122222121212221112112111221111212111212122111122222121112111111111111111111111", "positions_angstrom": [[2.361, 1.452, 14.589], [5.356, 6.507, 5.991], [5.419, 1.827, 9.371], [4.18, 5.397, 5.83], [1.628, 4.806, 5.759], [1.114, 8.47, 7.925], [4.711, 2.962, 10.287], [3.77, 3.928, 12.685], [8.049, 5.33, 6.203], [6.78, 2.412, 8.656], [5.962, 9.487, 12.572], [6.089, 2.103, 6.139], [2.906, 4.525, 8.055], [3.281, 9.681, 11.609], [0.042, 10.028, 6.127], [7.859, 0.667, 11.936], [1.005, 0.917, 15.213], [6.75, 5.894, 5.398], [2.862, 5.634, 9.234], [4.49, 7.411, 13.118], [1.043, 8.726, 6.333], [5.342, 8.016, 9.983], [2.514, 9.02, 5.774], [9.442, 9.755, 8.459], [0.505, 1.783, 9.635], [4.476, 9.098, 7.678], [1.97, 7.369, 12.553], [7.927, 3.803, 6.712], [9.961, 7.435, 12.69], [8.487, 1.21, 6.908], [8.893, 1.896, 11.858], [1.51, 0.826, 10.478], [0.017, 8.71, 9.083], [0.585, 4.53, 12.003], [3.513, 2.834, 6.118], [2.084, 0.182, 11.855], [6.263, 0.474, 12.006], [0.571, 7.324, 5.673], [4.574, 1.642, 6.491], [4.758, 7.742, 8.511], [7.172, 4.42, 12.763], [9.56, 1.827, 10.367], [5.615, 1.48, 13.109], [6.076, 4.823, 11.633], [0.358, 5.767, 6.112], [1.094, 3.281, 9.733], [0.722, 8.75, 10.538], [5.62, 6.753, 7.574], [9.351, 6.058, 8.638], [1.416, 5.83, 9.93], [9.436, 4.952, 9.864], [4.083, 9.208, 6.097], [3.831, 5.346, 10.477], [0.463, 4.612, 10.362], [9.804, 0.37, 7.331], [9.52, 7.462, 9.354], [4.896, 7.964, 5.372], [0.142, 5.61, 7.733], [4.504, 1.344, 8.095], [5.718, 0.658, 10.465], [2.724, 3.064, 14.838], [0.369, 1.413, 8.035], [4.37, 0.25, 5.673], [4.609, 4.226, 11.298], [9.456, 5.36, 5.376], [2.691, 5.908, 14.608], [3.315, 7.041, 8.678], [0.704, 8.268, 12.091], [3.031, 7.318, 13.805], [8.207, 6.273, 7.524], [3.06, 4.377, 6.431], [7.349, 2.369, 7.12], [6.397, 7.52, 18.129], [9.927, 5.177, 23.572], [6.431, 7.984, 23.627], [8.149, 10.129, 19.462], [1.181, 9.135, 23.196], [9.929, 10.427, 23.573], [8.178, 3.884, 23.201], [6.359, 7.782, 16.073], [1.179, 7.665, 21.806], [1.178, 5.141, 21.614], [2.928, 5.177, 23.567], [9.872, 9.015, 19.744], [9.898, 1.026, 19.998], [2.929, 1.301, 22.097], [1.201, 8.532, 18.074], [8.181, 9.134, 23.2], [6.426, 2.734, 23.628], [6.428, 1.298, 22.102], [1.179, 3.885, 23.195], [8.177, 2.413, 21.814], [6.513, 6.282, 19.99], [2.93, 6.551, 22.097], [8.113, 4.906, 19.429], [4.688, 10.39, 21.615], [10.183, 7.101, 16.145], [2.93, 7.987, 23.623], [4.684, 5.141, 21.616], [4.68, 3.885, 23.198], [9.961, 3.781, 19.816], [2.719, 6.38, 19.989], [1.148, 10.021, 19.538], [8.18, 7.664, 21.811], [8.18, 5.622, 13.222], [9.987, 1.746, 13.008], [8.178, 5.138, 21.617], [9.83, 7.601, 18.18], [6.594, 2.253, 18.05], [2.788, 2.182, 18.386], [4.682, 7.665, 21.809], [9.927, 1.299, 22.1], [4.545, 8.895, 17.745], [8.222, 8.761, 17.853], [0.447, 4.87, 14.488], [6.457, 1.042, 19.889], [8.178, 10.389, 21.618], [4.969, 2.696, 14.507], [6.428, 5.175, 23.574], [1.128, 3.419, 17.949], [2.908, 8.421, 14.963], [3.204, 3.888, 19.385], [1.178, 10.39, 21.613], [9.941, 2.306, 18.441], [9.932, 7.986, 23.623], [4.707, 10.223, 19.462], [4.683, 9.135, 23.198], [1.177, 2.414, 21.806], [1.255, 4.909, 19.422], [2.872, 1.078, 20.011], [4.683, 6.286, 18.205], [10.068, 6.274, 19.74], [6.43, 6.548, 22.101], [4.68, 2.415, 21.808], [9.928, 6.55, 22.099], [6.43, 10.425, 23.576], [2.93, 10.427, 23.566], [6.211, 3.846, 19.258], [2.927, 2.737, 23.621], [8.253, 0.996, 17.966], [3.016, 7.565, 18.378], [3.004, 9.068, 19.785], [9.93, 2.736, 23.625], [1.7, 5.989, 17.612], [2.392, 1.337, 12.947], [4.585, 1.275, 18.089], [3.757, 0.895, 15.19], [1.157, 0.936, 18.098], [6.37, 9.017, 19.568], [4.715, 8.504, 11.6], [4.79, 5.025, 19.638], [8.102, 6.26, 17.956], [0.868, 9.804, 12.723], [8.311, 3.472, 17.93], [4.94, 9.357, 15.198], [8.907, 9.744, 14.604], [5.887, 2.472, 16.207], [2.134, 4.354, 13.588], [9.983, 5.582, 13.047], [8.111, 3.294, 12.072], [10.197, 0.318, 14.098], [6.35, 4.022, 14.068], [8.313, 7.71, 14.869], [1.108, 5.978, 15.864]]}, "structure_after_r2SCAN": {"cell_angstrom": [10.5, 10.5, 29.0], "elements": "Si Si Si O O O O O Si O O O O O O O O O Si O Si O O O Si O O O O O Si O Si O O Si Si O Si Si Si O O O Si O O O Si O O Si O Si Si O O O O O O O O Si O O O Si Si O Si Si Hf O O Hf Hf O Hf O O O O O O Hf O Hf O Hf Hf O O Hf Hf O O O O Hf O O Hf O O O O Hf Hf Hf O Hf O O O O O Hf O O O O O Hf O Hf Hf O Hf O O O Hf O Hf O O O O O Hf O O O O O O O O Ga Ga O O O La O O Ga Ga O Ga O La Ga", "tags": "10100011001001011011010010101011010110001111011001101101000110010101100012212221222112122222121212221112112111221111212111212122111122222121112111111111111111111111", "positions_angstrom": [[2.185, 1.541, 14.678], [5.356, 6.507, 5.991], [5.427, 1.815, 9.353], [4.18, 5.397, 5.83], [1.628, 4.806, 5.759], [1.114, 8.47, 7.925], [4.724, 2.993, 10.185], [3.819, 3.797, 12.544], [8.049, 5.33, 6.203], [6.78, 2.412, 8.656], [5.984, 9.447, 12.523], [6.089, 2.103, 6.139], [2.906, 4.525, 8.055], [3.3, 9.722, 11.601], [0.042, 10.028, 6.127], [7.822, 0.707, 11.902], [0.696, 1.192, 15.197], [6.75, 5.894, 5.398], [2.853, 5.642, 9.218], [4.546, 7.171, 12.792], [1.043, 8.726, 6.333], [5.401, 8.038, 9.935], [2.514, 9.02, 5.774], [9.442, 9.755, 8.459], [0.502, 1.783, 9.621], [4.476, 9.098, 7.678], [2.017, 7.39, 12.437], [7.927, 3.803, 6.712], [10.01, 7.349, 12.588], [8.487, 1.21, 6.908], [8.857, 1.922, 11.72], [1.48, 0.88, 10.551], [0.017, 8.71, 9.083], [0.634, 4.494, 11.876], [3.513, 2.834, 6.118], [2.071, 0.168, 11.897], [6.235, 0.45, 12.002], [0.571, 7.324, 5.673], [4.574, 1.642, 6.491], [4.758, 7.742, 8.511], [7.175, 4.451, 12.669], [9.501, 1.844, 10.228], [5.519, 1.384, 13.134], [6.1, 4.851, 11.52], [0.358, 5.767, 6.112], [1.102, 3.277, 9.644], [0.729, 8.792, 10.519], [5.62, 6.753, 7.574], [9.351, 6.058, 8.638], [1.396, 5.851, 9.871], [9.423, 4.933, 9.833], [4.083, 9.208, 6.097], [3.795, 5.349, 10.47], [0.468, 4.605, 10.259], [9.804, 0.37, 7.331], [9.528, 7.457, 9.359], [4.896, 7.964, 5.372], [0.142, 5.61, 7.733], [4.504, 1.344, 8.095], [5.69, 0.664, 10.465], [2.719, 3.103, 14.696], [0.369, 1.413, 8.035], [4.37, 0.25, 5.673], [4.646, 4.232, 11.202], [9.456, 5.36, 5.376], [2.74, 5.762, 14.283], [3.315, 7.041, 8.678], [0.726, 8.249, 12.051], [3.159, 7.207, 13.594], [8.207, 6.273, 7.524], [3.06, 4.377, 6.431], [7.349, 2.369, 7.12], [6.721, 6.872, 17.63], [10.296, 4.503, 23.02], [6.8, 7.31, 23.075], [8.502, 9.52, 18.916], [1.55, 8.461, 22.644], [10.298, 9.753, 23.021], [8.547, 3.211, 22.649], [6.523, 7.533, 15.65], [1.548, 6.991, 21.254], [1.546, 4.467, 21.062], [3.297, 4.504, 23.016], [10.214, 8.38, 19.24], [10.252, 0.392, 19.391], [3.298, 0.628, 21.546], [1.565, 7.885, 17.609], [8.55, 8.46, 22.649], [6.795, 2.061, 23.076], [6.797, 0.624, 21.551], [1.547, 3.211, 22.644], [8.546, 1.74, 21.262], [6.877, 5.634, 19.433], [3.299, 5.878, 21.546], [8.517, 4.268, 18.884], [5.056, 9.717, 21.063], [10.464, 6.855, 15.687], [3.299, 7.314, 23.071], [5.053, 4.468, 21.064], [5.048, 3.211, 22.646], [10.353, 3.096, 19.161], [3.124, 5.608, 19.472], [1.518, 9.376, 19.015], [8.549, 6.99, 21.26], [8.212, 5.603, 13.141], [10.05, 1.784, 12.774], [8.547, 4.464, 21.066], [10.176, 6.967, 17.762], [6.921, 1.662, 17.623], [3.238, 1.447, 17.648], [5.05, 6.992, 21.258], [10.296, 0.625, 21.548], [4.8, 8.172, 17.381], [8.577, 8.152, 17.327], [0.47, 4.549, 14.266], [6.804, 0.407, 19.37], [8.547, 9.715, 21.066], [4.92, 2.74, 14.401], [6.797, 4.501, 23.023], [1.578, 2.697, 17.395], [3.143, 8.269, 14.78], [3.64, 3.168, 18.722], [1.546, 9.717, 21.062], [10.326, 1.625, 17.759], [10.301, 7.313, 23.072], [5.04, 9.499, 18.996], [5.052, 8.461, 22.646], [1.546, 1.74, 21.255], [1.651, 4.141, 18.887], [3.343, 0.391, 19.385], [5.026, 5.602, 17.653], [10.369, 5.591, 19.276], [6.799, 5.875, 21.55], [5.048, 1.742, 21.256], [10.297, 5.876, 21.548], [6.798, 9.751, 23.025], [3.299, 9.754, 23.014], [6.62, 3.18, 18.876], [3.296, 2.064, 23.07], [8.545, 0.362, 17.395], [3.318, 6.879, 17.956], [3.324, 8.335, 19.382], [10.298, 2.063, 23.073], [1.833, 5.39, 17.218], [2.363, 1.249, 13.074], [5.095, 0.314, 17.405], [3.403, 0.914, 15.558], [1.559, 0.23, 17.551], [6.748, 8.354, 19.052], [4.732, 8.502, 11.534], [5.134, 4.335, 19.086], [8.455, 5.647, 17.416], [0.845, 9.773, 12.737], [8.634, 2.825, 17.377], [5.065, 9.322, 15.252], [8.74, 9.918, 14.44], [5.774, 2.339, 16.088], [2.134, 4.208, 13.276], [10.004, 5.488, 12.985], [8.089, 3.309, 11.976], [10.066, 0.431, 13.958], [6.318, 4.004, 13.947], [8.524, 7.776, 14.717], [1.28, 5.631, 15.514]]}, "run_times": ["melt and quench of 2 cells with the learned potential PET-MAD, 64 runs (164 atoms): 2,254 to 5,695 s each on 4 vCPUs (AMD EPYC, Intel Xeon).", "r²SCAN relaxation, 128 runs (164 atoms): 129 to 1,368 s each on 16 vCPUs (AMD EPYC, Intel Xeon).", "HSE06 single point, 4 runs (164 atoms): 398 to 776 s each on 16 vCPUs (AMD EPYC)."]}